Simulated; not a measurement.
{"formula": "TaV5Pt2", "space_group": "P-4m2", "property": "magnetic ground state among collinear orders", "method": {"name": "r²SCAN", "program": "dft", "known_error": "On metals of V to Ni other than oxides and halides in our tests, it told rightly whether a magnet has a net moment or is an antiferromagnet in 82 of 96, made strong magnets' net moments 14% too large on average, and gave moments to 13 of 22 that have no magnetic order. Its competing phases and elements may have used any of our builds. Put on one zero, their energies agreed within 0.13 meV per atom in nine of ten, but about one magnetic run in fifty ended in another state."}, "notes": ["The moments are spins alone, and a site's is that within a sphere whose radius is about 0.4 of its atom's shortest bond.", "A label such as V2 counts that element's sites, in the structure's order.", "The values with spin–orbit coupling rest on a further run, with no atom moved and the spins started along c. All the others leave it out.", "Plain r²SCAN's moments in the antiferromagnetic metals that we tested were about right where the measured ones are large, but 1 to 2 μB too high where those are about 2 μB or less. Plain r²SCAN also gives moments, small or large, to many metals that have no magnetic order."], "caution": "Some of these results are doubtful; see the notes after them.", "values": {"magnetic_order": "antiferromagnetic", "kind_of_order_is_decided_in_this_method": true, "net_moment_μB_per_formula_unit": 0.0, "site_moments_μB": {"V2": [0.92, -0.92]}, "with_spin_orbit": {"sizes_of_spin_moments_μB": {"V": {"from": 0.01, "to": 0.9}}}, "without_it_on_the_same_k_points": {"sizes_of_spin_moments_μB": {"V": {"from": 0.0, "to": 0.92}}}, "list_of_orders": [{"order": "the ground state's order (spins opposed in all of the V2–V2 pairs at 2.42 Å, half at 2.92 Å and half at 3.05 Å)", "energy_meV_per_magnetic_atom": -36}, {"order": "spins opposed in all of the V2–V2 pairs at 2.42 Å (1.1 μB on only 2/5 of the V)", "energy_meV_per_magnetic_atom": -29}, {"order": "spins opposed in half of the V2–V2 pairs at 2.42 Å, none at 2.92 Å and none at 3.05 Å (0.6 μB on only 4/5 of the V)", "energy_meV_per_magnetic_atom": -3.4}, {"order": "parallel spins (0.2 μB on V)", "energy_meV_per_magnetic_atom": 0}]}, "structure": {"cell": {"a": 4.854, "c": 4.917}, "sites": [["Ta", "1a", 0, 0, 0], ["V", "1d", 0, 0, 0.5], ["V", "4k", 0.2489, 0.5, 0.2565], ["Pt", "2g", 0, 0.5, 0.7475]], "relaxed_in": "r²SCAN", "starting_structure": "a calculated one from the Open Quantum Materials Database"}, "ground_state": {"method": "r²SCAN", "program": "dft", "energy_above_hull_meV_per_atom": 10}, "notes_on_the_results": {"notes": ["By their coarse meshes of k-points, the list's energies can be several meV off.", "Spins are opposed in all of the V2–V2 pairs at 2.42 Å and in all at 2.44 Å. The spins form alternating (110) layers, 1.7 Å apart.", "This is the lowest state found from 16 collinear starts. The list's distances and energies, per magnetic atom, are from rougher runs with fewer k-points, on the structure relaxed from parallel spins. With the two compared states relaxed and with the full k-points, this state lies 38 meV per magnetic atom below parallel spins. The list leaves out further states, from +2.0 up. The atoms that count as magnetic here are 4/5 of the V."]}}